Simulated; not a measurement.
{"formula": "NiIn", "space_group": "Pm-3m", "property": "orbital make-up of the electronic states", "method": {"name": "r²SCAN, with Löwdin's projections of the states", "program": "our DFT code", "known_error": "In our tests on 61 crystals, our DFT code and VASP agreed within 0.05 eV on a centre and 1 point on a share nine times in ten, but another choice of orbitals often changes a share by 10 to 60% of itself, and typically moves a centre by 0.1 eV, or by 0.3 for an early metal's d and 0.7 for a metal's p."}, "notes": ["Our DFT code projects the states on free atoms' orbitals, made orthogonal by Löwdin's method, and our own script averages over energy, so counts and shares are approximate.", "A shell's centre is the mean energy of the middle 80% of its filled states, over all its element's atoms, and its marks are the means around their 10% and 90% points. Its count includes its share of the bonds, so a formally empty shell has one too.", "Energies are from the Fermi level, and states are counted down to −12 eV, or −17 for In 5s and In 5p. A shell may have gaps between its marks, so its centre is a mean and needn't be a level. Weight in a distant band can pull a mark far out, and the centre too.", "Densities of states are of both spins, and are converged to about 5%, except beside narrow peaks and in dips. Those at the Fermi level are averaged over about 0.1 eV, so beside a steep edge they take in its tail.", "The rest of the states lies in shells that aren't named, such as most elements' outer s, or in no orbital, as between the atoms. Most metals' empty p shells aren't projected on, so their neighbours' counts and shares take in part of that weight.", "These states are calculated without spin–orbit coupling, which would split In 5p.", "The remaining notes are on the crystal's structure and ground state.", "A real form can lie above another if it is made at high pressure or temperature. DFT can also misrank two forms, as r²SCAN puts rutile above anatase, and hcp Co above bcc."], "caution": "The crystal's structure or ground state is in some doubt; see the notes after the results.", "structure": {"cell": {"a": 3.114}, "sites": [["Ni", "1a", 0, 0, 0], ["In", "1b", 0.5, 0.5, 0.5]], "relaxed_in": "r²SCAN", "starting_structure": "a calculated one from the Materials Project"}, "values": {"filled_shells": {"Ni 3d": {"electrons_per_atom": 9.0, "centre_eV": -1.75, "lower_mark_eV": -3.0, "upper_mark_eV": -0.8}, "In 5s": {"electrons_per_atom": 1.1, "centre_eV": -6.73, "lower_mark_eV": -9.8, "upper_mark_eV": -3.5}, "In 5p": {"electrons_per_atom": 2.4, "centre_eV": -4.19, "lower_mark_eV": -8.4, "upper_mark_eV": -1.2}}, "states_at_the_fermi_level_per_eV_per_atom": 0.43, "mean_states_per_eV_per_atom_in_ranges_from_the_fermi_level": {"−1.5 to 0 eV": 1.32, "−0.3 to 0 eV": 0.51, "0 to 0.3 eV": 0.38, "0 to 1.5 eV": 0.26}, "shares_at_the_fermi_level_percent": {"Ni 3d": 59, "In 5p": 28, "In 5s": 5, "the rest": 7}, "states_at_the_fermi_level_per_eV_per_atom_of_its_element": {"Ni 3d": 0.51, "In 5s": 0.047, "In 5p": 0.24}}, "ground_state": {"method": "r²SCAN", "program": "our DFT code", "energy_above_hull_meV_per_atom": 106, "magnetic_order": "none"}, "notes_on_the_results": {"notes": ["Within 1.5 eV of the Fermi level the density of states, per eV and atom and averaged over about 0.1 eV, is highest (4.38) at −1.40 eV. It stays above half of that from −1.98 to −1.23 eV. Within 1.5 eV of the Fermi level it is lowest (0.15) at +1.45 eV.", "The remaining notes are on the crystal's structure and ground state.", "The crystal lies 106 meV per atom above another structure of this formula, one from the Materials Project in space group P6/mmm."]}, "run_times": {"this_property": ["Our DFT code, r²SCAN single point with density of states (2 atoms, 11×11×11 k-mesh, 21×21×21 k-mesh for the density of states): 3 s on 4 vCPUs (AMD EPYC)."]}}